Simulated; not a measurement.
{"formula": "C8H13CdCl2N5O4", "space_group": "P-1", "property": "point defect", "of": {"defect": "O vacancy", "site": ["O", "2i", 0.4489, 0.95, 0.7072]}, "method": {"name": "DD-RSH-CAM supercell at one k-point, with the atoms held where r²SCAN+rVV10 left them after a search in PBEsol, and corrected for its size", "program": "VASP 6.6.1, with our DFT code for the band gap and the permittivities, and pydefect 0.10.1 for the correction", "known_error": "Seven anion vacancies' levels were 0.2 eV from measured ones on average."}, "notes": ["Charges from +2 to −2 were calculated, in a supercell of 132 atoms whose images lie 9.6 Å apart. There, at one mean-value k-point, away from Γ, VASP relaxed 15 defect structures with PBEsol, and then, with r²SCAN+rVV10, the best at each charge that the defect held. A relaxation stops, often at its first step in the second functional, once it is predicted to gain under 4 meV more in the first or 8 meV in the second, and that gain is counted. One that runs out of steps may have up to 50 meV left. The size correction (after Kumagai and Oba) uses a static permittivity of 3.9 to 5.0 by axis. Of three sites it is on the one that is lowest at a charge of 0, by 1.72 and 2.24 eV in PBEsol. Its other charges were started only there, and on another site its levels may differ. Of the four sites that O has, only three were calculated.", "Only the nearest neighbours are listed, so longer bonds may be left out.", "In our tests on nine oxides of Zn, Cd or main-group metals, DD-RSH-CAM's gap was always wider than the measured one, by 0.7 eV on average. So this gap may be too wide, and levels may lie nearer one edge or both than is given.", "The remaining notes are on the crystal's structure and ground state.", "The gap in r²SCAN+rVV10 is typically 20 to 30% too narrow, by our tests."], "caution": "Some of these results are doubtful; see the notes after them.", "structure": {"cell": {"a": 7.259, "b": 7.752, "c": 12.328, "alpha": 85.18, "beta": 75.62, "gamma": 79.28}, "sites": [["Cd", "2i", 0.2238, 0.4909, 0.0576], ["C", "2i", 0.0335, 0.2093, 0.7803], ["C", "2i", 0.0781, 0.6003, 0.6139], ["C", "2i", 0.0795, 0.4342, 0.6707], ["C", "2i", 0.2013, 0.2907, 0.6156], ["C", "2i", 0.2748, 0.9697, 0.6735], ["C", "2i", 0.3164, 0.4438, 0.4617], ["C", "2i", 0.3818, 0.0933, 0.1494], ["C", "2i", 0.4223, 0.9597, 0.8266], ["O", "2i", 0.0215, 0.2554, 0.3536], ["O", "2i", 0.2163, 0.9242, 0.4087], ["O", "2i", 0.3087, 0.2703, 0.1816], ["O", "2i", 0.4489, 0.95, 0.7072], ["N", "2i", 0.024, 0.6204, 0.226], ["N", "2i", 0.1689, 0.1478, 0.687], ["N", "2i", 0.2031, 0.5934, 0.5087], ["N", "2i", 0.3218, 0.2873, 0.5143], ["N", "2i", 0.4287, 0.4596, 0.3578], ["H", "2i", 0.0154, 0.877, 0.1491], ["H", "2i", 0.1214, 0.0306, 0.4074], ["H", "2i", 0.1812, 0.8823, 0.7234], ["H", "2i", 0.2077, 0.7138, 0.4654], ["H", "2i", 0.1946, 0.2693, 0.2458], ["H", "2i", 0.2836, 0.0068, 0.1957], ["H", "2i", 0.3109, 0.9409, 0.585], ["H", "2i", 0.3397, 0.9633, 0.3774], ["H", "2i", 0.3271, 0.8681, 0.8693], ["H", "2i", 0.3589, 0.0932, 0.8532], ["H", "2i", 0.3927, 0.0845, 0.0601], ["H", "2i", 0.4029, 0.5684, 0.3087], ["H", "2i", 0.4716, 0.3467, 0.3156], ["Cl", "2i", 0.0318, 0.7177, 0.9451], ["Cl", "2i", 0.4901, 0.6517, 0.0994]], "relaxed_in": "r²SCAN+rVV10", "starting_structure": "a measured one from the Crystallography Open Database"}, "values": {"host_band_gap_eV": 6.29, "stable_charges": [0], "transition_levels": []}, "ground_state": {"method": "r²SCAN+rVV10", "program": "our DFT code", "energy_above_hull_meV_per_atom": 163, "magnetic_order": "none"}, "notes_on_the_results": {"notes": ["VASP then ran DD-RSH-CAM on one of the defect's structures and on the perfect cell, with the atoms held. Those are the states that were stable in r²SCAN or might become so, and the hybrid hasn't tested any other charge. The valence-band top is the perfect cell's highest level, moved by r²SCAN's step from its k-point to the true top, and the gap of 6.3 eV is DD-RSH-CAM's by our DFT code. DD-RSH-CAM's share of exact exchange falls from 100% at short range to 35% at long range, which is the inverse of the crystal's electronic permittivity, and is half way between at 0.4 Å.", "The defect is neutral at every Fermi level, with no level found in the gap. No positive state was found to be stable in the gap. No negative state was found to be stable in the gap.", "Counting from the valence-band top, the study from r²SCAN+rVV10's energies, in HSE06's gap of 4.5 eV, has no level in the gap.", "At a charge of 0, one H atom nearby moves 1.4 Å towards the site, and then has 1 C at 1.09 Å, and two C have formed a bond of 1.55 Å.", "At a charge of 0, DD-RSH-CAM leaves a force of 0.9 eV/Å, net of any in the perfect cell, on an atom, so that state might gain up to some tenths of an eV by relaxing."]}, "run_times": {"this_property": ["Our DFT code, r²SCAN DFPT permittivity and Born charges with their ground state (66 atoms, 18 k-points, further k-points of its own for the field's response): 44 s on 16 vCPUs (Intel Xeon).", "Our DFT code, RPA@r²SCAN dielectric matrix at one q-point with its ground state (66 atoms, 2 k-points, 2,752 empty bands, 100 eV screening cutoff): 4.8 min on 16 vCPUs (Intel Xeon).", "Our DFT code, DD-RSH-CAM single point (66 atoms, 12 k-points): 3.5 min on 32 vCPUs (Intel Xeon).", "Our DFT code, r²SCAN single point, 2 runs (66 atoms): 11 s (18 k-points) and 28 s (75 k-points) on 16 vCPUs (AMD EPYC).", "Our DFT code, r²SCAN single point with band energies, 3 runs (66 atoms): from 13 s (18 k-points, bands at 15 k-points) to 38 s (18 k-points, bands at 94 k-points) on 16 vCPUs, summing to 84 s.", "Our DFT code, HSE06 single point (66 atoms, 12 k-points): 2.3 min on 32 vCPUs (Intel Xeon).", "Our DFT code, r²SCAN DFPT Γ-point phonons, permittivity and Born charges with their ground state (66 atoms, 18 k-points, further k-points of its own for the field's response): 6.0 min on 16 vCPUs (Intel Xeon).", "pydefect, finite-size charge corrections, 12 runs: 2 to 4 s each on 4 vCPUs, summing to 28 s.", "Its runs, timed or not, include those on the perfect crystal, and the semilocal search for the defect's structures."]}}